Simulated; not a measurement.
{"formula": "WPd6Al", "space_group": "P4/mmm", "property": "orbital make-up of the electronic states", "method": {"name": "r²SCAN, with Löwdin's projections of the states", "program": "our DFT code", "known_error": "In our tests on 61 crystals, our DFT code and VASP agreed within 0.05 eV on a centre and 1 point on a share nine times in ten, but another choice of orbitals often changes a share by 10 to 60% of itself, and typically moves a centre by 0.1 eV, or by 0.3 for an early metal's d and 0.7 for a metal's p."}, "notes": ["Our DFT code projects the states on free atoms' orbitals, made orthogonal by Löwdin's method, and our own script averages over energy, so counts and shares are approximate.", "A shell's centre is the mean energy of the middle 80% of its filled states, over all its element's atoms, and its marks are the means around their 10% and 90% points. Its count includes its share of the bonds, so a formally empty shell has one too.", "Energies are from the Fermi level, and states are counted down to −12 eV, or −17 for W 5d and Al 3p. A shell may have gaps between its marks, so its centre is a mean and needn't be a level. Weight in a distant band can pull a mark far out, and the centre too.", "Densities of states are of both spins, and are converged to about 5%, except beside narrow peaks and in dips. Those at the Fermi level are averaged over about 0.1 eV, so beside a steep edge they take in its tail.", "The rest of the states lies in shells that aren't named, such as most elements' outer s, or in no orbital, as between the atoms. Most metals' empty p shells aren't projected on, so their neighbours' counts and shares take in part of that weight.", "These states are calculated without spin–orbit coupling, which would split W 5d."], "caution": "The crystal's structure or ground state is in some doubt; see the notes after the results.", "structure": {"cell": {"a": 3.881, "c": 7.803}, "sites": [["W", "1a", 0, 0, 0], ["Pd", "1c", 0.5, 0.5, 0], ["Pd", "1d", 0.5, 0.5, 0.5], ["Pd", "4i", 0, 0.5, 0.2461], ["Al", "1b", 0, 0, 0.5]], "relaxed_in": "r²SCAN", "starting_structure": "a calculated one from the Alexandria database"}, "values": {"filled_shells": {"W 5d": {"electrons_per_atom": 4.7, "centre_eV": -3.58, "lower_mark_eV": -6.1, "upper_mark_eV": -0.5}, "Pd 4d": {"electrons_per_atom": 9.2, "centre_eV": -3.67, "lower_mark_eV": -5.8, "upper_mark_eV": -1.6}, "Al 3p": {"electrons_per_atom": 2.0, "centre_eV": -4.23, "lower_mark_eV": -6.5, "upper_mark_eV": -1.0}}, "states_at_the_fermi_level_per_eV_per_atom": 0.53, "mean_states_per_eV_per_atom_in_ranges_from_the_fermi_level": {"−1.5 to 0 eV": 0.57, "−0.3 to 0 eV": 0.39, "0 to 0.3 eV": 0.71, "0 to 1.5 eV": 0.73}, "shares_at_the_fermi_level_percent": {"W 5d": 46, "Pd 4d": 36, "Al 3p": 11, "the rest": 8}, "states_at_the_fermi_level_per_eV_per_atom_of_its_element": {"W 5d": 1.96, "Pd 4d": 0.25, "Al 3p": 0.45}}, "ground_state": {"method": "r²SCAN", "program": "our DFT code", "energy_above_hull_meV_per_atom": 73, "magnetic_order": "ferromagnetic", "kind_of_order_is_decided_in_this_method": false}, "notes_on_the_results": {"notes": ["Within 1.5 eV of the Fermi level the density of states, per eV and atom and averaged over about 0.1 eV, is highest (1.09) at +0.65 eV. It stays above half of that from +0.03 to +1.13 eV. Within 1.5 eV of the Fermi level it is lowest (0.20) at −0.45 eV.", "The remaining notes are on the crystal's structure and ground state.", "The magnetic order is undecided, since the lowest states are too close to rank with confidence. DFT often gives a metal weak moments that the real one lacks, so this one's may not be real.", "The moments vanish in a run with spin–orbit coupling, so the magnetic order that is given may exist only without it."]}, "run_times": {"this_property": ["Our DFT code, r²SCAN single point with density of states, 2 runs (8 atoms, 2,601-point k-mesh for the density of states, spin-polarised): 27 s (1,372 k-points) and 38 s (405 k-points) on 16 vCPUs."]}}